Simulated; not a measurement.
{"formula": "CaZnSi2O6", "space_group": "C2/c", "property": "surface energy and band edges", "of": {"face": "(0 1 0)", "termination": "half a plane of O, with Ca at 0.43 Å beneath it as cut"}, "method": {"name": "r²SCAN on a slab, with HSE06 for the band edges that are marked so", "program": "dft", "known_error": "In our tests on ten faces, ionisation energies were on average 0.4 eV off in HSE06 and 0.8 in r²SCAN, and up to 1.1 and 1.7 too low (MgO), and seven faces' affinities 0.3 and 0.4 eV off on average, and up to 0.9 and 1.2; the surface energy is untested."}, "notes": ["The band edges are the crystal's own, and leave out the face's states in the gap.", "The cut leaves half of one plane on each side, and a face that ends in a whole plane can have very different values.", "The cut breaks 8.1 Ca–O (2.35 Å) and 8.1 Zn–O (2.07 Å) bonds per nm², for the two new faces together.", "The slab is bare and stoichiometric. A learned potential (PET-OMat) chose its cut and starting positions, from which r²SCAN relaxed it, with its middle held. A reconstruction may have been missed.", "The remaining notes are on the crystal's structure and ground state.", "The gap in r²SCAN is typically 20 to 30% too narrow, by our tests."], "values": {"surface_energy_J_per_m2": 0.95, "ionisation_energy_eV": 7.35, "electron_affinity_eV": 2.37, "ionisation_energy_hse06_eV": 8.22, "electron_affinity_hse06_eV": 2.04, "gap_at_face_eV": 4.37, "filled_surface_states_above_valence_top_eV": 0.3, "empty_surface_states_below_conduction_bottom_eV": 0.31, "tensile_surface_stress_averaged_over_directions_N_per_m": 1.4, "outer_atoms_move_out_from_slab_middle_A": {"O": -0.01}}, "structure": {"cell": {"a": 9.815, "b": 8.95, "c": 5.256, "beta": 105.93}, "sites": [["Ca", "4e", 0, 0.2009, 0.25], ["Zn", "4e", 0, 0.5943, 0.25], ["Si", "8f", 0.2136, 0.0927, 0.7699], ["O", "8f", 0.1164, 0.4111, 0.1439], ["O", "8f", 0.1396, 0.2492, 0.6775], ["O", "8f", 0.1499, 0.0186, 0.005]], "relaxed_in": "r²SCAN", "starting_structure": "a measured one from the Crystallography Open Database", "slab": {"atoms": 100, "thickness_A": 22.4, "surface_cell": {"a": 5.26, "b": 9.78, "gamma": 105.2}}}, "ground_state": {"method": "r²SCAN", "program": "dft", "energy_above_hull_meV_per_atom": 10, "magnetic_order": "none"}, "run_times": {"this_property": ["The learned potential PET-OMat, first guess at the structure, which DFT may not use (20 atoms): 15 s on 4 vCPUs (AMD EPYC).", "The learned potential PET-OMat, screening and relaxations of candidate slabs, 4 runs: from 5.1 min (at most 128 atoms, 1 face) to 17 min (at most 128 atoms, 14 faces) on 16 vCPUs (AMD EPYC), summing to 34 min.", "r²SCAN relaxation in a fixed cell, 10 runs (cell with vacuum): from 18 s (40 atoms, 12 k-points, 6 steps) to 64 s (100 atoms, 9 k-points, 8 steps) on 16 vCPUs, summing to 6.3 min.", "r²SCAN single point, 13 runs (cell with vacuum): from 10 s (60 atoms, 6 k-points) to 2.1 min (100 atoms, 12 k-points) on 16 vCPUs, summing to 7.0 min.", "r²SCAN single point, 5 runs: from 20 s (20 atoms, 4×4×4 k-mesh) to 32 s (40 atoms, 6 k-points, cell with vacuum) on 4 vCPUs (AMD EPYC), summing to 2.0 min.", "r²SCAN single point with band energies, 5 runs (cell with vacuum): from 48 s (60 atoms, 16 k-points, bands at 29 k-points) to 2.0 min (100 atoms, 12 k-points, bands at 20 k-points) on 16 vCPUs (AMD EPYC), summing to 7.1 min.", "r²SCAN single point with band energies, 2 runs (20 atoms, bands at 1 k-point): 9 s (30 k-points) and 11 s (36 k-points) on 4 vCPUs (AMD EPYC).", "HSE06 single point with band energies (20 atoms, 30 k-points, bands at 2 k-points): 20 s on 16 vCPUs (AMD EPYC).", "HSE06 single point, 5 runs (cell with vacuum): from 4.0 min (40 atoms, 6 k-points) to 16 min (60 atoms, 4 k-points) on 16 vCPUs (AMD EPYC), summing to 44 min.", "Together these used 27 vCPU-hours.", "These runs were for 5 cuts of its faces together."]}}